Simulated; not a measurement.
{"formula": "YRhGe2", "space_group": "Immm", "property": "surface energy and work function", "of": {"face": "(1 0 3)", "termination": "YGe2, with 2 Ge at 0.44 Å beneath it as cut"}, "method": {"name": "r²SCAN on a slab", "program": "dft", "known_error": "In our r²SCAN tests, work functions were 0.2 eV too low on average and up to 0.7 (37 faces of 16 crystals), and five elements' mean surface energies within 21% of measurement; compounds' are untested."}, "notes": ["The surface stress is rough: in our test on one face of a metal, it went from 0.8 to 1.9 N/m with the mesh and the thickness.", "The cut breaks 19.9 Y–Ge (2.96 to 3.40 Å), 8.8 Y–Rh (3.17 to 3.23 Å), 4.4 Rh–Ge (2.44 Å) and 2.2 Ge–Ge (2.46 to 2.50 Å) bonds per nm², for the two new faces together.", "The slab is bare and stoichiometric. A learned potential (PET-OMat) chose its cut and starting positions, from which r²SCAN relaxed it, with its middle held. A reconstruction may have been missed, and no other thickness was tried."], "caution": "The crystal's structure or ground state is in some doubt; see the notes after the results.", "values": {"surface_energy_J_per_m2": 1.23, "work_function_eV": 4.02, "tensile_surface_stress_averaged_over_directions_N_per_m": 1.7, "outer_atoms_move_out_from_slab_middle_A": {"Y": -0.15, "Ge": -0.05}}, "structure": {"cell": {"a": 4.271, "b": 8.854, "c": 15.916}, "sites": [["Y", "4g", 0, 0.2364, 0], ["Y", "4i", 0, 0, 0.206], ["Rh", "8l", 0, 0.2481, 0.3534], ["Ge", "4i", 0, 0, 0.4214], ["Ge", "4j", 0.5, 0, 0.0773], ["Ge", "8l", 0, 0.3464, 0.1983]], "relaxed_in": "r²SCAN", "starting_structure": "a calculated one from the Open Quantum Materials Database", "slab": {"atoms": 64, "thickness_A": 13.3, "surface_cell": {"a": 8.85, "b": 11.13, "gamma": 113.4}}}, "ground_state": {"method": "r²SCAN", "program": "dft", "energy_above_hull_meV_per_atom": 0, "magnetic_order": "none"}, "notes_on_the_results": {"notes": ["The remaining notes are on the crystal's structure and ground state.", "Learned potentials relaxed some other structures of this formula and put them higher, and DFT didn't calculate them, so one may still be lower."]}, "run_times": {"this_property": ["The learned potential PET-OMat, first guess at the structure, which DFT may not use (16 atoms): 6 s on 4 vCPUs (Intel Xeon).", "The learned potential PET-OMat, screening and relaxations of candidate slabs, 3 runs (at most 112 atoms): from 54 s (1 face) to 5.9 min (14 faces) on 16 vCPUs (AMD EPYC), summing to 8.2 min.", "r²SCAN relaxation in a fixed cell, 3 runs (cell with vacuum, 6 steps): from 83 s (64 atoms, 25 k-points) to 92 s (80 atoms, 15 k-points) on 16 vCPUs, summing to 4.3 min.", "r²SCAN relaxation in a fixed cell (32 atoms, 45 k-points, cell with vacuum, 5 steps): 2.8 min on 4 vCPUs (Intel Xeon 6975P-C).", "r²SCAN single point, 4 runs: from 1.9 min (80 atoms, 28 k-points, cell with vacuum) to 3.2 min (32 atoms, 441 k-points) on 16 vCPUs, summing to 8.9 min.", "r²SCAN single point, 4 runs: from 2.2 min (32 atoms, 91 k-points, cell with vacuum) to 9.6 min (64 atoms, 49 k-points, cell with vacuum) on 4 vCPUs, summing to 19 min.", "Together these used 7.2 vCPU-hours.", "These runs were for 4 cuts of its faces together."]}}